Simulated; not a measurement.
{"formula": "KMgBO3", "space_group": "P2_13", "property": "effective masses", "method": {"name": "r²SCAN without spin–orbit coupling or phonons, as the bare bands' conductivity masses, averaged over each edge's carriers at 300 K", "program": "The DFT code and BoltzTraP2 26.3.1", "known_error": "We have no test on bands as narrow as its holes', whose masses depend strongly on the functional, and whose real carriers often hop as small polarons, while in our tests the electrons' masses of 12 semiconductors were 8% off HSE06's."}, "notes": ["The distance to the next band is the least at one k-point, among the states within 0.1 eV of the edge.", "Coordinates of k are in the reciprocal axes of the conventional cell.", "The remaining notes are on the crystal's structure and ground state.", "The gap in r²SCAN is typically 20 to 30% too narrow, by our tests."], "structure": {"cell": {"a": 6.813}, "sites": [["K", "4a", 0.1152, 0.1152, 0.1152], ["Mg", "4a", 0.3939, 0.3939, 0.3939], ["B", "4a", 0.8444, 0.8444, 0.8444], ["O", "12b", 0.0047, 0.3345, 0.7891]], "relaxed_in": "r²SCAN", "starting_structure": "a measured one from the Crystallography Open Database"}, "values": {"electron_mass_mₑ": 0.55, "electron_density_of_states_mass_mₑ": 0.54, "effective_density_of_conduction_states_at_300_K_per_cm3": 1e+19, "conduction_bottom_at": "Γ", "distance_to_the_next_conduction_band_eV": 1.73, "hole_mass_mₑ": 6.2, "hole_density_of_states_mass_mₑ": 20, "effective_density_of_valence_states_at_300_K_per_cm3": 2.2e+21, "valence_top_at": "near k = (0.25, 0.25, 0)", "distance_to_the_next_valence_band_eV": 0.0}, "ground_state": {"method": "r²SCAN", "program": "dft", "energy_above_hull_meV_per_atom": 1, "magnetic_order": "none"}, "run_times": {"this_property": ["r²SCAN single point with band energies, 3 runs (24 atoms, 32 k-points): from 10 s (bands at 2 k-points) to 32 s (bands at 22 k-points) on 4 vCPUs, summing to 54 s.", "r²SCAN single point with band energies, 4 runs (24 atoms, 32 k-points): from 23 s (bands at 153 k-points) to 49 s (bands at 320 k-points) on 16 vCPUs (AMD EPYC), summing to 2.1 min.", "BoltzTraP2, band interpolation and Boltzmann transport (24 atoms, 7 bands, 276 irreducible k-points): 7 s on 4 vCPUs (AMD EPYC).", "Together these used 38 vCPU-minutes."]}}